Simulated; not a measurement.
{"formula": "BaSrSn", "space_group": "Pnma", "property": "band gap under pressure", "method": {"name": "r²SCAN, from cells of slightly less and more volume with the shape and atoms relaxed, at 0 K", "program": "dft", "known_error": "In our tests of r²SCAN on nine mostly stiff crystals without moments, the gap's dE/d ln V was on average 1.0 eV from the measured one and its dE/dP 7 meV per GPa, though a soft crystal's error per GPa can be many times that."}, "notes": ["The slopes leave out spin–orbit coupling, which can change them."], "caution": "The crystal's structure or ground state is in some doubt; see the notes after the results.", "structure": {"cell": {"a": 8.955, "b": 5.484, "c": 10.153}, "sites": [["Ba", "4c", 0.0228, 0.25, 0.1797], ["Sr", "4c", 0.1474, 0.25, 0.5754], ["Sn", "4c", 0.2643, 0.25, 0.8944]], "relaxed_in": "r²SCAN", "starting_structure": "a calculated one from the Alexandria database"}, "values": {"gap_slope_with_pressure_meV_per_GPa": -48.1, "gap_slope_with_log_volume_eV": 1.24, "least_direct_gap_slope_with_log_volume_eV": 1.24, "hydrostatic_bulk_modulus_GPa": 25.8}, "ground_state": {"method": "r²SCAN", "program": "dft", "energy_above_hull_meV_per_atom": 0, "band_gap_eV": 0.31, "band_gap_with_spin_orbit_eV": 0.3, "magnetic_order": "none"}, "notes_on_the_results": {"notes": ["With 1% less and more volume (steps of 0.01 in ln V), and the shape and atoms relaxed, the pressure changes by +0.26 and −0.25 GPa, which is a bulk modulus of 25.8 GPa. Each 1% of volume changes a by 0.42%, b by 0.29% and c by 0.30%.", "The r²SCAN gap changes by −13 meV when squeezed and by +12 meV when stretched, so dE/d ln V is 1.24 eV and dE/dP is −48.1 meV per GPa.", "The gap stays direct, so the least direct gap has nearly the same slope.", "The remaining notes are on the crystal's structure and ground state.", "In r²SCAN, a gap as narrow as this crystal's is often half the real one, or less."]}, "run_times": {"this_property": ["r²SCAN relaxation in a fixed cell, 6 runs (12 atoms, 90 k-points): from 10 s (1 step) to 19 s (3 steps) on 16 vCPUs (AMD EPYC), summing to 90 s.", "r²SCAN single point with band energies, 3 runs (12 atoms, 54 k-points, bands at 52 k-points): 13 to 17 s each on 16 vCPUs (AMD EPYC), summing to 46 s.", "Together these used 36 vCPU-minutes."]}}